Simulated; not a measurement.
{"subject": "A step of wet etching: the Ge–Ge bond of GeH(GeH₃)₂–GeH₃, attacked in water by NH₂O⁻, with 3 further water molecules", "context": "The cluster is a free molecule that stands for one site of germanium, with no lattice to hold it. The etchant is met in alkalis with hydroxylamine. Clusters and etchants are crossed systematically, so this needn't be a workable etch, and one step's rate isn't a film's etch rate.", "cluster_smiles": "[GeH3][GeH:1]([GeH3])[GeH3:2]", "etchant_smiles": "[O-:3]N", "numbered_atoms": "1 is the centre, 2 leaves it, and 3 or an atom like it attacks. Protons on N, O, S and halogens are free to move, so the names are of the starting forms.", "total_charge": -1, "method": {"search": "A learned potential (OrbMol-v2), with a correction for the solvent that we fitted to DFT, searched at random for the complexes, intermediates and saddles, with protons passing directly or by way of the other molecules. It kept only paths on which the named etchant breaks the named bond, though a water may bind the centre too, and which leave the cluster's other bonds whole. So an attack by another of the molecules, on another bond or on a capping group may be faster. Most of that search ran on a quicker network that we taught to copy the potential, which then refined the lowest. All structures are closed shells, so no path by way of radicals, or of the solid's own electrons and holes, was searched.", "structures_and_vibrations": "B3LYP-D4 in PySCF, in a C-PCM continuum of water with SMD's radii (but at least 2 Å for metals), then converged the lowest candidates, followed each saddle downhill to both its ends by relaxations in short steps, and gave the vibrations, by differences of its forces. Its basis is def2-SVP on H to F, and def2-TZVP on heavier atoms without the main groups' f functions, with diffuse functions on N, chalcogens and halogens. Every structure, vibration and energy here is from DFT or beyond. ", "energies": "Final energies are single points by PySCF, in the def2-TZVPD basis with density fitting, in SMD's continuum of water at 25 °C, with SMD18's radii for Br and I and at least 2 Å for each metal. Elements past Kr have def2's scalar-relativistic core potentials, and there is no other relativity, no spin–orbit coupling and no counterpoise correction. The second continuum is C-PCM, with 1.2 times the van der Waals radii (1.32 Å for H, and at least 2.4 Å for metals) and no surface tensions. The values in a vacuum are on the same structures. There most ions with two or more negative charges don't bind their last electrons, which only the basis holds in. CCSD(T) is a composite estimate of its basis limit in a vacuum, with ωB97M-V's solvation energy added: Hartree–Fock in quadruple zeta, MP2's correlation extrapolated from triple and quadruple zeta (both by PySCF), and Psi4's DLPNO-CCSD(T) less its local MP2 in triple zeta, with its normal cut-offs, but for a tight one on pairs and looser ones on triples. The bases are jun-cc-pV(n+d)Z for H, B to F and Al to Cl, cc-pwCVnZ for the d block, and aug-cc-pwCVnZ less its highest diffuse shell for the heavier p block, with core potentials from Cu on. The d block's outer cores and the heavier p block's d shells are correlated, and other cores are frozen. On 14 small reactions of ours, the local approximation was 0.014 eV (0.6% of their mean size) from canonical CCSD(T) on average, and at most 0.04 eV (3%), and bound every complex a little too weakly. ωB97M-V was repeated in def2-QZVPPD, as a check of the basis. Psi4 repeated ωB97M-V as a second code, with PCMSolver's IEF-PCM on the same spheres, in the median of five tilings. It began from PySCF's orbitals in a small basis, and took from PySCF SMD's surface tensions and any core potentials' integrals.", "charges_and_bond_orders": "Charges, Wiberg's bond orders (both in intrinsic atomic orbitals) and frontier levels are ωB97M-V's in SMD. Atoms are numbered by their lines in that point's own structure, and angles are in degrees.", "free_energies": "A free energy adds to each method's energy the zero-point and thermal terms of a rigid rotor and harmonic oscillator, with Grimme's free-rotor entropy for soft modes, at 1 mol/L. Each state is the lowest arrangement that was found for it, with no symmetry number or entropy of conformers, so values are for one bond. Changes of conformer and of hydrogen bonds, the moves of protons away from an intermediate's centre or within the reactants' and products' complexes, and a metal's uptake of water are all taken to be fast.", "barriers_and_rates": "The barrier is the largest rise in free energy along the path, from the separate reactants, their complex, or any intermediate that is reached before that rise's top. B3LYP-D4, with estimated thermal terms, judges which minima off the path are so reached. But where such a minimum seemed deep enough to raise the barrier, and its way in lay within about 30 kJ/mol of that top, ωB97M-V at 25 °C settles it for all methods. Every method's barrier is along the path that is lowest by ωB97M-V, which needn't be its own lowest. Rates are Eyring's, with no tunnelling or recrossing. The continuum is that of pure water at 25 °C at every temperature, which is a rough stand-in for a hot or concentrated bath, and its own entropy is counted in the energy. Bringing molecules together costs a gas's entropy here, so a barrier from the separate reactants probably grows too fast with temperature, by roughly 15 kJ/mol in 100 K, and these rates give no reliable activation energy."}, "known_errors": "These calculations missed their check against measurements, in every method. On 31 measured rates of molecules in water, ωB97M-V's barriers are 13 kJ/mol (17%) off on average, which is over a hundredfold in rate. It orders 49 of 53 clearly different pairs of molecules' rates rightly, but its differences are about as far off as the measured ones are large. Against 19 etch rates of Si, Ge and their compounds, each taken as one site's barrier, it's 27 kJ/mol (30%) off, and orders only 16 of 21 clear pairs rightly, so it doesn't predict selectivities. Its 22 activation energies are 30 kJ/mol (51%) too low on average. No molecule tested an oxidation, fluoride's attack on Si, or any bond of Si or Ge but Si–O, and nothing tested HfO₂, ZrO₂, a low-k film or any III–V compound but AlN. For bonds of Ge, ωB97M-V rightly makes SiGe slower than Si in TMAH, but with a barrier 40 kJ/mol (46%) too high. That of Ge in H₂O₂ is 57 (83%) too high, which wrongly makes it slower than Si there, though it really etches far faster. In our own tests, three new searches in place of the one, with an earlier and less thorough way of following them up, moved 102 barriers by 4 kJ/mol (6%) on average, 13 of them by over 10, and by at most 26. Converging and vibrating the structures again in a triple-zeta basis on every atom moved 21 smaller cases' barriers by 1.2 kJ/mol (1.4%) on average, and by at most 4. The forces leave out the grid's response. Adding it, on a finer grid, moved 34 structures' free energies by 0.3 kJ/mol on average (0.4% of a typical barrier), and by at most 3.", "separate_reactants": {"about": "The zero of every level is the cluster alone at 1 mol/L, and the etchant together with its waters at 1 mol/L, each in the continuum. The etchant's waters are arranged as in a further search, for forms with fewer hydrogen bonds, whose softer vibrations lower the free energy. ", "cluster": {"centre": "Ge2", "centre's_charge": 0.02, "centre's_neighbours": [{"atoms": "Ge2–Ge4", "group": "GeH₃, which leaves", "length_ang": 2.438, "bond_order": 0.99, "charge": 0.28}, {"atoms": "Ge2–Ge1", "group": "GeH₃", "length_ang": 2.437, "bond_order": 0.99, "charge": 0.28, "angle_from_the_leaving_atom": 110}, {"atoms": "Ge2–Ge3", "group": "GeH₃", "length_ang": 2.438, "bond_order": 0.99, "charge": 0.28, "angle_from_the_leaving_atom": 110}, {"atoms": "Ge2–H8", "group": "H", "length_ang": 1.548, "bond_order": 0.96, "charge": -0.07, "angle_from_the_leaving_atom": 109}], "highest_filled_eV": -9.278, "lowest_empty_eV": 1.232}, "etchant_with_its_waters": {"molecules": "H₂NO⁻ + 3 H₂O", "highest_filled_eV": -8.154, "imaginary_modes_counted_as_real_per_cm": ["20i"]}}, "mechanism": "direct: no adduct of the new group was found to lie on the path", "lowest_path_found": [{"point": "the reactants' complex", "molecules": "Ge₄H₁₀ + H₂NO⁻ + 3 H₂O", "free_energy_at_25_C_kJ_per_mol": {"ωB97M-V": 32.6, "PBE0-D3(BJ)": 31.5, "r²SCAN-D4": 31.0, "LC-ωPBE-D3(BJ)": 32.1, "ωB97M-V in C-PCM": 48.2}, "energy_without_thermal_terms_by_ωB97M-V_kJ_per_mol": -32.3, "centre": "Ge2", "centre's_charge": 0.01, "centre's_neighbours": [{"atoms": "Ge2–Ge4", "group": "GeH₃, which leaves", "length_ang": 2.438, "bond_order": 0.99, "charge": 0.28}, {"atoms": "Ge2–Ge1", "group": "GeH₃", "length_ang": 2.439, "bond_order": 0.99, "charge": 0.28, "angle_from_the_leaving_atom": 111}, {"atoms": "Ge2–Ge3", "group": "GeH₃", "length_ang": 2.439, "bond_order": 0.99, "charge": 0.28, "angle_from_the_leaving_atom": 113}, {"atoms": "Ge2–H13", "group": "H", "length_ang": 1.55, "bond_order": 0.96, "charge": -0.07, "angle_from_the_leaving_atom": 107}]}, {"point": "held point 1", "what": "No lower saddle was found for this part, in which Ge2–O5 forms and Ge2–Ge4 breaks. In its place this is the structure relaxed with Ge2–Ge4 held apart, from which DFT falls to the bonded side when it's let go.", "force_left_on_that_bond_eV_per_ang": 0.12, "free_energy_at_25_C_kJ_per_mol": {"ωB97M-V": 84.1, "PBE0-D3(BJ)": 96.9, "r²SCAN-D4": 94.7, "LC-ωPBE-D3(BJ)": 104.0, "ωB97M-V in C-PCM": 82.2}, "energy_without_thermal_terms_by_ωB97M-V_kJ_per_mol": 27.8, "note": "By ωB97M-V, with the thermal terms, it lies under a neighbouring minimum, and so is no barrier from that side.", "centre": "Ge2", "centre's_charge": 0.52, "centre's_neighbours": [{"atoms": "Ge2–Ge4", "group": "GeH₃, which leaves", "length_ang": 3.996, "bond_order": 0.04, "charge": -0.42}, {"atoms": "Ge2–Ge1", "group": "GeH₃", "length_ang": 2.438, "bond_order": 0.97, "charge": 0.28, "angle_from_the_leaving_atom": 83}, {"atoms": "Ge2–Ge3", "group": "GeH₃", "length_ang": 2.444, "bond_order": 0.96, "charge": 0.25, "angle_from_the_leaving_atom": 75}, {"atoms": "Ge2–O5", "group": "O(N)", "length_ang": 1.877, "bond_order": 0.65, "charge": -0.58, "hydrogen_bonds_accepted": 1, "angle_from_the_leaving_atom": 175}, {"atoms": "Ge2–H13", "group": "H", "length_ang": 1.54, "bond_order": 0.94, "charge": -0.08, "angle_from_the_leaving_atom": 73}]}, {"point": "intermediate 1", "what": "an intermediate with the bond broken and a new group on the centre", "molecules": "Ge₃H₉NO + GeH₃⁻ + 3 H₂O", "free_energy_at_25_C_kJ_per_mol": {"ωB97M-V": 85.8, "PBE0-D3(BJ)": 93.4, "r²SCAN-D4": 91.9, "LC-ωPBE-D3(BJ)": 107.0, "ωB97M-V in C-PCM": 96.2}, "energy_without_thermal_terms_by_ωB97M-V_kJ_per_mol": 23.2, "centre": "Ge2", "centre's_charge": 0.55, "centre's_neighbours": [{"atoms": "Ge2–Ge4", "group": "GeH₃, which leaves", "length_ang": 5.505, "bond_order": 0, "charge": -0.41}, {"atoms": "Ge2–Ge1", "group": "GeH₃", "length_ang": 2.447, "bond_order": 0.96, "charge": 0.27, "angle_from_the_leaving_atom": 132}, {"atoms": "Ge2–Ge3", "group": "GeH₃", "length_ang": 2.447, "bond_order": 0.96, "charge": 0.26, "angle_from_the_leaving_atom": 59}, {"atoms": "Ge2–O5", "group": "O(N)", "length_ang": 1.869, "bond_order": 0.67, "charge": -0.58, "hydrogen_bonds_accepted": 1, "angle_from_the_leaving_atom": 48}, {"atoms": "Ge2–H13", "group": "H", "length_ang": 1.544, "bond_order": 0.95, "charge": -0.07, "angle_from_the_leaving_atom": 111}]}, {"point": "saddle 1", "what": "Between the two ends of its descents, H25 moves from O8 to Ge4.", "unstable_mode_per_cm": "1258i", "that_mode_mostly_changes": ["O8–H25", "Ge4–H25"], "free_energy_at_25_C_kJ_per_mol": {"ωB97M-V": 133.4, "PBE0-D3(BJ)": 134.8, "r²SCAN-D4": 124.5, "LC-ωPBE-D3(BJ)": 144.7, "ωB97M-V in C-PCM": 138.1}, "energy_without_thermal_terms_by_ωB97M-V_kJ_per_mol": 80.3, "centre": "Ge2", "centre's_charge": 0.53, "centre's_neighbours": [{"atoms": "Ge2–Ge4", "group": "GeH₄, which leaves", "length_ang": 4.348, "bond_order": 0, "charge": -0.02}, {"atoms": "Ge2–Ge1", "group": "GeH₃", "length_ang": 2.436, "bond_order": 0.97, "charge": 0.28, "angle_from_the_leaving_atom": 90}, {"atoms": "Ge2–Ge3", "group": "GeH₃", "length_ang": 2.443, "bond_order": 0.96, "charge": 0.27, "angle_from_the_leaving_atom": 153}, {"atoms": "Ge2–O5", "group": "O(N)", "length_ang": 1.87, "bond_order": 0.68, "charge": -0.57, "hydrogen_bonds_accepted": 1, "angle_from_the_leaving_atom": 58}, {"atoms": "Ge2–H13", "group": "H", "length_ang": 1.547, "bond_order": 0.94, "charge": -0.09, "angle_from_the_leaving_atom": 58}], "other_changing_bonds": [{"atoms": "Ge4–H25", "length_ang": 1.748, "bond_order": 0.67}, {"atoms": "O8–H25", "length_ang": 1.38, "bond_order": 0.29}]}, {"point": "the products' complex", "molecules": "Ge₃H₁₀NO₂⁻ + GeH₄ + 2 H₂O", "free_energy_at_25_C_kJ_per_mol": {"ωB97M-V": 51.6, "PBE0-D3(BJ)": 69.8, "r²SCAN-D4": 55.6, "LC-ωPBE-D3(BJ)": 61.7, "ωB97M-V in C-PCM": 55.7}, "energy_without_thermal_terms_by_ωB97M-V_kJ_per_mol": -8.7, "centre": "Ge2", "centre's_charge": 0.6, "centre's_neighbours": [{"atoms": "Ge2–Ge4", "group": "GeH₄, which leaves", "length_ang": 4.854, "bond_order": 0, "charge": 0.38}, {"atoms": "Ge2–Ge1", "group": "GeH₃", "length_ang": 2.448, "bond_order": 0.94, "charge": 0.21}, {"atoms": "Ge2–Ge3", "group": "GeH₃", "length_ang": 2.447, "bond_order": 0.93, "charge": 0.22}, {"atoms": "Ge2–O5", "group": "O(N)", "length_ang": 2.104, "bond_order": 0.38, "charge": -0.63, "hydrogen_bonds_accepted": 1}, {"atoms": "Ge2–O8", "group": "OH", "length_ang": 1.986, "bond_order": 0.5, "charge": -0.99, "hydrogen_bonds_accepted": 0}, {"atoms": "Ge2–H13", "group": "H", "length_ang": 1.552, "bond_order": 0.91, "charge": -0.12}]}], "barrier": {"at_25_C_kJ_per_mol": {"ωB97M-V": 133.4, "PBE0-D3(BJ)": 134.8, "r²SCAN-D4": 124.5, "LC-ωPBE-D3(BJ)": 144.7, "ωB97M-V in C-PCM": 138.1}, "range_over_the_methods_kJ_per_mol": 20.2, "that_range_as_percent_of_ωB97M-V's_barrier": 15, "by_ωB97M-V_it_runs": "from the separate reactants to saddle 1", "its_parts_by_ωB97M-V_kJ_per_mol": {"energy_in_a_vacuum": 77.0, "the_continuum": 3.3, "zero_point_energy": -5.0, "thermal_enthalpy": -1.6, "minus_T_times_entropy": 59.6}, "the_same_rise_by_the_structures'_B3LYP-D4_kJ_per_mol": 134.0, "the_same_rise_in_repeats_kJ_per_mol": {"ωB97M-V/def2-QZVPPD": 136.3, "ωB97M-V by Psi4": 133.2}}, "rates": [{"celsius": 25, "barrier_by_ωB97M-V_kJ_per_mol": 133.4, "log10_of_the_rate_per_second_with_1_mol_per_L_of_etchant": {"ωB97M-V": -10.6, "PBE0-D3(BJ)": -10.8, "r²SCAN-D4": -9.0, "LC-ωPBE-D3(BJ)": -12.6, "ωB97M-V in C-PCM": -11.4}, "log10_of_the_dilute_rate_constant_from_the_separate_reactants_by_ωB97M-V_L_per_mol_s": -10.6}, {"celsius": 80, "barrier_by_ωB97M-V_kJ_per_mol": 144.3, "log10_of_the_rate_per_second_with_1_mol_per_L_of_etchant": {"ωB97M-V": -8.5, "PBE0-D3(BJ)": -8.7, "r²SCAN-D4": -7.2, "LC-ωPBE-D3(BJ)": -10.2, "ωB97M-V in C-PCM": -9.2}}], "net_reaction": {"about": "That bond's reaction with the neutral reagent, between separate molecules in the continuum with no explicit water, each at 1 mol/L but for water, which is pure. Against eight measured equilibria, ωB97M-V's net reactions are 28 kJ/mol (109%) too favourable for the four in which HF replaces a borate's OH, and 6 (47%) off on average for the rest.", "smiles": "NO + [GeH3][GeH]([GeH3])[GeH3] >> N[O][GeH]([GeH3])[GeH3] + [GeH4]", "free_energy_at_25_C_kJ_per_mol": {"ωB97M-V": 17.8, "PBE0-D3(BJ)": 31.3, "r²SCAN-D4": 18.1, "LC-ωPBE-D3(BJ)": 24.4, "CCSD(T)": 23.3, "ωB97M-V in C-PCM": 19.3}, "energy_without_thermal_terms_by_ωB97M-V_kJ_per_mol": 29.8}, "starts_in_the_search": 9434, "series": ["Ge–GeH₃, with H or GeH₃ on the centre, in which what changes is the number of GeH₃ groups on the centre", "GeH–GeH₃, with SiH₃ or GeH₃ on the centre, in which what changes is the number of GeH₃ groups on the centre", "MH with three M′H₃ groups, one of which leaves, in which what changes is the elements M and M′", "GeH(GeH₃)₂–GeH₃ with each etchant"], "structures_ang": {"the separate cluster": ["Ge -1.952 -0.707 1.010", "Ge -0.328 0.468 -0.377", "Ge 1.312 1.591 1.034", "Ge 0.790 -1.099 -1.873", "H -2.678 0.264 1.966", "H -1.239 -1.776 1.866", "H -3.017 -1.417 0.147", "H -1.069 1.530 -1.226", "H 0.633 2.601 1.985", "H 2.067 0.556 1.895", "H 2.350 2.356 0.183", "H 1.827 -0.380 -2.762", "H 1.528 -2.177 -1.052", "H -0.224 -1.810 -2.795"], "the reactants' complex": ["Ge 0.125 -0.725 -3.033", "Ge 0.756 1.278 -1.793", "Ge 2.877 0.928 -0.642", "Ge -1.035 1.992 -0.302", "O -0.872 -1.930 1.608", "N 0.406 -1.504 1.125", "O -1.774 -0.165 3.235", "O 0.991 0.618 2.718", "O -2.492 -1.933 -0.404", "H -1.349 -0.664 -3.489", "H 1.007 -0.886 -4.292", "H 0.308 -1.983 -2.160", "H 0.972 2.420 -2.819", "H 4.045 0.995 -1.653", "H 2.925 -0.454 0.040", "H 3.118 2.008 0.433", "H -0.526 3.012 0.738", "H -2.150 2.673 -1.128", "H -1.664 0.805 0.447", "H 0.302 -1.267 0.131", "H 1.025 -2.323 1.131", "H -1.416 -0.869 2.567", "H -2.271 0.460 2.687", "H 0.103 0.634 3.123", "H 0.893 -0.159 2.079", "H -2.447 -1.027 -0.745", "H -1.858 -1.934 0.399"], "held point 1": ["Ge 0.383 -2.499 1.359", "Ge 0.045 -0.200 0.620", "Ge 1.158 0.395 -1.473", "Ge -2.098 -1.958 -2.258", "O 0.958 0.774 1.939", "N 0.859 2.187 1.699", "O -0.980 3.293 -0.234", "O -2.591 1.447 -1.703", "O 3.521 -0.136 2.159", "H 0.484 -2.547 2.897", "H 1.683 -3.060 0.755", "H -0.800 -3.373 0.904", "H -1.407 0.291 0.770", "H 2.416 1.218 -1.113", "H 1.613 -0.889 -2.193", "H 0.283 1.223 -2.427", "H -2.597 -2.336 -3.735", "H -3.041 -3.030 -1.529", "H -0.828 -2.931 -2.307", "H 0.618 2.593 2.608", "H 1.814 2.501 1.495", "H -0.370 2.851 0.405", "H -1.467 2.571 -0.684", "H -2.372 0.485 -1.804", "H -3.478 1.446 -1.311", "H 3.600 -0.516 3.046", "H 2.592 0.199 2.114"], "intermediate 1": ["Ge 3.056 -0.344 -2.220", "Ge 2.231 0.321 -0.014", "Ge 1.131 -1.411 1.320", "Ge -2.853 1.023 1.978", "O 0.972 1.675 -0.282", "N -0.232 1.207 -0.905", "O 0.148 2.757 2.148", "O -2.604 -2.169 -0.368", "O -0.529 -1.331 -2.021", "H 2.588 -1.772 -2.561", "H 4.597 -0.309 -2.241", "H 2.515 0.631 -3.284", "H 3.270 1.135 0.787", "H 1.951 -1.685 2.597", "H -0.277 -0.933 1.715", "H 1.022 -2.718 0.512", "H -3.149 0.353 0.545", "H -4.374 1.494 2.178", "H -3.052 -0.352 2.778", "H -0.964 1.281 -0.186", "H -0.456 1.915 -1.610", "H 0.523 2.433 1.299", "H -0.735 2.314 2.183", "H -2.848 -1.336 0.079", "H -1.857 -1.908 -0.957", "H -0.349 -0.429 -1.629", "H 0.274 -1.843 -1.840"], "saddle 1": ["Ge 1.979 2.442 -0.120", "Ge 1.984 0.006 -0.137", "Ge 3.687 -1.080 1.237", "Ge -1.700 0.042 -2.445", "O 0.332 -0.400 0.640", "N -0.111 -1.753 0.591", "O -2.854 -1.779 1.336", "O -3.474 0.543 0.079", "O -1.417 1.595 1.459", "H 0.816 2.993 -0.962", "H 1.848 2.937 1.332", "H 3.315 2.942 -0.702", "H 1.891 -0.625 -1.546", "H 3.786 -0.373 2.602", "H 5.055 -1.000 0.531", "H 3.334 -2.563 1.469", "H -0.918 -1.319 -2.432", "H -0.533 1.061 -2.683", "H -2.364 -0.003 -3.868", "H -3.179 -0.954 0.889", "H -0.081 -2.052 -0.391", "H 0.575 -2.324 1.096", "H -1.889 -1.801 1.117", "H -4.323 0.910 -0.210", "H -2.741 0.342 -1.073", "H -2.244 1.317 0.982", "H -0.774 0.896 1.209"], "the products' complex": ["Ge -1.257 -2.480 0.575", "Ge -1.409 -0.835 -1.231", "Ge 0.494 -0.564 -2.745", "Ge 2.405 -0.265 1.715", "O -0.443 0.623 -0.062", "N -1.206 1.158 1.005", "O 0.303 3.231 1.968", "O -2.413 -2.038 -2.451", "O 0.781 2.817 -0.931", "H -2.591 -3.243 0.771", "H -0.190 -3.547 0.229", "H -0.865 -1.884 1.947", "H -2.629 0.123 -1.229", "H 0.283 0.612 -3.729", "H 0.692 -1.836 -3.605", "H 1.825 -0.300 -2.005", "H 2.747 0.970 0.867", "H 3.648 -0.670 2.535", "H 2.004 -1.433 0.802", "H 1.257 0.064 2.682", "H -2.135 1.406 0.638", "H -0.284 2.464 1.671", "H 1.075 2.805 2.368", "H 0.333 1.951 -0.701", "H -1.863 -2.795 -2.702", "H -1.371 0.404 1.683", "H 0.808 3.260 -0.064"]}, "run_times": ["search by a learned potential (OrbMol-v2) plus a model of solvation (27 atoms): 533 s on 32 vCPUs (AMD EPYC).", "convergence of saddles, with the descents to their ends, by B3LYP-D4 in C-PCM water, in PySCF, 2 runs (27 atoms): 1,109 to 1,201 s each on 16 vCPUs (AMD EPYC).", "relaxation of the lowest candidates by B3LYP-D4 in C-PCM water, in PySCF, 3 runs (27 atoms): 636 to 770 s each on 16 vCPUs (AMD EPYC, Intel Xeon).", "vibrations by B3LYP-D4 in C-PCM water, in PySCF, 5 runs (27 atoms): 632 to 959 s each on 32 vCPUs (AMD EPYC, Intel Xeon).", "search by a learned potential (OrbMol-v2) plus a model of solvation, 3 runs (13 to 14 atoms): 23 to 217 s each on 16 vCPUs (AMD EPYC, Intel Xeon).", "relaxation of the lowest candidates by B3LYP-D4 in C-PCM water, in PySCF (14 atoms): 34 s on 8 vCPUs (Intel Xeon).", "vibrations by B3LYP-D4 in C-PCM water, in PySCF, 2 runs (14 atoms): 192 to 204 s each on 16 vCPUs (AMD EPYC).", "relaxation of the lowest candidates by B3LYP-D4 in C-PCM water, in PySCF, 4 runs (5 to 14 atoms): 22 to 331 s each on 4 vCPUs (AMD EPYC).", "vibrations by B3LYP-D4 in C-PCM water, in PySCF, 3 runs (5 to 13 atoms): 15 to 181 s each on 4 vCPUs (AMD EPYC).", "search by a learned potential (OrbMol-v2) plus a model of solvation, 2 runs (5 atoms): 15 to 72 s each on 4 vCPUs (AMD EPYC).", "def2-TZVPD single points in PySCF, in four functionals in SMD water, and in ωB97M-V also in C-PCM and a vacuum, 5 runs (27 atoms): 581 to 872 s each on 8 vCPUs (AMD EPYC, Intel Xeon).", "ωB97M-V/def2-QZVPPD single point in SMD water, in PySCF, 5 runs (27 atoms): 322 to 539 s each on 16 vCPUs (AMD EPYC).", "def2-TZVPD single points in PySCF, in four functionals in SMD water, and in ωB97M-V also in C-PCM and a vacuum, 5 runs (5 to 14 atoms): 25 to 225 s each on 4 vCPUs (AMD EPYC).", "ωB97M-V/def2-QZVPPD single point in SMD water, in PySCF (14 atoms): 102 s on 8 vCPUs (Intel Xeon).", "ωB97M-V/def2-QZVPPD single point in SMD water, in PySCF (13 atoms): 92 s on 4 vCPUs (Intel Xeon)."]}